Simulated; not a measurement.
{"formula": "CuFeCr4S8", "space_group": "F-43m", "property": "refractive index and optical absorption", "method": {"name": "r²SCAN by independent particles, moved to HSE06's gap, without excitons, local fields, phonons or spin–orbit coupling", "program": "dft", "known_error": "We have no test on magnets, and in our tests on 54 other crystals with direct gaps over 1.2 eV, it missed the refractive index measured below the gap by 3% on average."}, "notes": ["HSE06 can open a false gap in a magnetic chalcogenide, pnictide or intermetallic compound of V, Cr, Fe, Co or Ni that is really a metal, or make a real gap far too wide: in one of our tests three times the measured one.", "The onsets share the error of HSE06's gap. In our tests on 44 magnetic insulators of 3d metals, HSE06 missed the measured gap, mostly an edge of absorption, by 0.7 eV on average, and was usually too wide.", "The remaining notes are on the crystal's structure and ground state.", "r²SCAN's large moments can open a gap in a chalcogenide or pnictide of Fe, Co or Ni that is really a metal, as FeSe is, though a real gap may also be over twice as wide.", "r²SCAN can choose the wrong magnetic order, or give one to a crystal that really has none."], "caution": "Some of these results are doubtful; see the notes after them.", "values": {"refractive_index_at_long_wavelengths": 3.4, "electronic_permittivity": 11.6, "refractive_index_at_589_nm": 3.97, "abbe_number": null, "onset_of_direct_absorption_at_1_per_μm_eV": 1.49, "onset_above_band_gap_eV": 0.44, "onset_of_direct_absorption_at_10_per_μm_eV": 1.63, "direct_absorption_at_589_nm_per_μm": 40, "efficiency_of_an_ideal_solar_cell_0.5_μm_thick_by_direct_absorption_percent": 20.1}, "measured": ["Measured on Fe0.5Cu0.5Cr2S4 (alloy, Fd-3m): electronic permittivity 15.5 (infrared reflectivity fit with Drude)."], "structure": {"cell": {"a": 9.907}, "sites": [["Cu", "4a", 0, 0, 0], ["Fe", "4c", 0.25, 0.25, 0.25], ["Cr", "16e", 0.6272, 0.6272, 0.6272], ["S", "16e", 0.3826, 0.3826, 0.3826], ["S", "16e", 0.8669, 0.8669, 0.8669]], "relaxed_in": "r²SCAN", "starting_structure": "a measured one from the Crystallography Open Database"}, "ground_state": {"method": "r²SCAN", "program": "dft", "energy_above_hull_meV_per_atom": 0, "magnetic_order": "ferrimagnetic"}, "notes_on_the_results": {"notes": ["Every transition is moved up by 0.85 eV, which makes the least direct gap 1.48 eV, as in HSE06. The band gap in HSE06 is 1.05 eV, and without a phonon or the flip of a spin nothing is absorbed between the two.", "The transition across r²SCAN's least direct gap, at X, is weak: its Kane energy 2|p|²/m is 0.11 eV, as a mean over polarisations. That is summed over the 2 transitions within about 0.03 eV of the lowest. The first transition at that point whose mean Kane energy is 1 eV or more lies 1.92 eV higher.", "Up to 8 eV, the mean ε₂, smoothed, has peaks of 14 at 1.8 eV, 9.4 at 3.6 eV and 10 at 4.8 eV.", "Light of 589 nm lies above the direct gap, so the index there is the real part of a complex one, which we haven't tested and which can change fast with the wavelength. The index doesn't rise from 656 nm to 486, where it is 3.76 and 2.28, so it has no Abbe number.", "Sunlight (AM1.5G) offers 45.5 mA/cm² above the band gap of 1.05 eV, of which a film 500 nm thick on a mirror, with no reflection at its front, absorbs 29.1. With only the radiative loss of a perfect absorber with that gap, a film's efficiency would be 20.1%. That is as uncertain as the absorption near the edge.", "The shift exceeds the gap that it corrects, so the strength of the absorption near the edge is uncertain. Where that absorption is strong, the index is uncertain too, even at long wavelengths. In a magnet one shift for all transitions is crude, and those within an ion's own shell, which colour many such crystals, are missing."]}, "run_times": {"this_property": ["HSE06 single point with band energies (14 atoms, 3×3×3 k-mesh, bands at 1 k-point, spin-polarised): 42 s on 16 vCPUs (AMD EPYC).", "r²SCAN single point with independent-particle optics, 2 runs (14 atoms, 6×6×6 k-mesh, spin-polarised): 2.3 min (1 k-point for the optics, 45 empty bands) and 13 min (74 empty bands) on 4 vCPUs (Intel Xeon).", "Together these used 74 vCPU-minutes."]}}